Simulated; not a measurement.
{"formula": "Mg5AgIn2", "space_group": "Imm2", "property": "optical response and colour of a metal", "method": {"name": "r²SCAN", "program": "dft", "known_error": "In our tests on 21 metals, its reflectance near 633 nm missed the measured one by 4 percentage points in the median, but by 19 to 28 in copper, TiN and AuAl₂, and in an earlier test by 38 in VN."}, "notes": ["The spectrum is that of independent particles, without local fields or spin–orbit coupling. The free electrons' damping isn't calculated, but taken as 0.1 eV. The transitions between bands are smeared by 0.1 eV, and their lifetimes, which would smooth peaks and dips, are left out.", "A reflectance is a flat surface's at normal incidence, and the colour is that of its mirror reflection in daylight. They and ε are means over polarisations. The film is free-standing and has that mean ε, and the sunlight is AM1.5G. The sphere is far smaller than the wavelength, and a value for a range is a mean over photon energy.", "The lowest plasmon is taken as the first energy at which ε₁ rises through zero with an ε₂ under 2, or under 5 if that zero is sharp. The strongest peak of energy loss can lie far higher. Over 8 eV ε₁ often grazes zero, so the plasmon can be many eV wide, and another zero could have counted. Its energy hasn't been tested against measurement."], "values": {"unscreened_plasma_energy_of_free_electrons_eV": 6.48, "least_unscreened_plasma_energy_over_polarisations_eV": 5.49, "polarisation_of_plasmon_and_onset": "along b", "lowest_plasmon_eV": 11.08, "interband_onset_eV": null, "reflectance_percent": {"450 nm": 83, "550 nm": 83, "633 nm": 84, "650 nm": 84}, "permittivity_at_633_nm": {"ε1": -32, "ε2": 19}, "interband_ε2": {"0.5 eV": 121, "0.75 eV": 91, "1 eV": 73, "1.25 eV": 53, "1.5 eV": 38, "2 eV": 17, "3 eV": 6.1, "5 eV": 1.1}, "plasmonic_quality_−ε1/ε2_at_633_nm": 1.6, "colour_CIELAB": {"L*": 93, "a*": 1, "b*": 0, "C*": 1}, "sunlight_absorbed_by_an_opaque_piece_percent": 17, "daylight_through_a_10_nm_film_percent": 18, "width_of_hyperbolic_range_eV": 0.0, "absorption_of_a_small_sphere_in_water_um2_per_um3": {"400 to 700 nm": 7.0, "700 to 1350 nm": 1.8}, "mean_interband_ε2_from_800_to_2500_nm": 71}, "structure": {"cell": {"a": 6.359, "b": 7.797, "c": 6.898}, "sites": [["Mg", "2a", 0, 0, 0], ["Mg", "8e", 0.2481, 0.2147, 0.3016], ["Ag", "2a", 0, 0, 0.5838], ["In", "2b", 0, 0.5, 0.0857], ["In", "2b", 0, 0.5, 0.5191]], "relaxed_in": "r²SCAN", "starting_structure": "a calculated one from the Alexandria database"}, "ground_state": {"method": "r²SCAN", "program": "dft", "energy_above_hull_meV_per_atom": 50, "magnetic_order": "none"}, "notes_on_the_results": {"notes": ["The free electrons' plasma energy is 6.48 eV (6.7 along a, 7.1 along b and 5.5 along c). The plasmon is given for light polarised along b, where the crystal conducts best. With the transitions between bands, the lowest plasmon lies at 11.08 eV, where that polarisation's ε₁ rises through zero and ε₂, with the free electrons' part, is 0.32.", "For light polarised along b, the ε₂ of the transitions between bands is already over 1 at 0.3 eV, the lowest energy that is looked at, so no onset is given. A clear window, in which it stays under 1 just above the plasmon, is looked for only where the plasmon lies under 5 eV.", "At 633 nm, depending on the polarisation, it reflects 80% along a, 86% along b and 86% along c, a contrast of 7 points by the unrounded values.", "The absorption of a small sphere of it in water has no strong, clear peak between 0.5 and 5 eV, but rises to 256 μm² per μm³ by 5 eV. The sphere's plasmon needs ε₁ near −3.5 and a small ε₂.", "From 0.85 eV to 0.96 eV, ε₁ is negative for one polarisation and positive for another. But to count as hyperbolic it has to be larger in size than ε₂ in both, and no such range is 0.05 eV wide. Within that stretch it comes nearest at 0.92 eV, where ε is −69 + 58i along a, −85 + 63i along b and 9.6 + 109i along c."]}, "run_times": {"this_property": ["r²SCAN single point with independent-particle optics (8 atoms, 7×7×7 k-mesh, 99 bands, k·p interpolation between the k-points): 1.7 min on 4 vCPUs (AMD EPYC)."]}}